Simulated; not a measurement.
{"material": "amorphous Zr₄₁Be₂₃Ti₁₄Cu₁₂Ni₁₀", "nominal_atomic_percent": {"Be": 23.0, "Cu": 12.0, "Ni": 10.0, "Ti": 14.0, "Zr": 41.0}, "how_its_cells_were_made": "The learned potential PET-MAD-S 1.6 cooled 6 melts of about 100 atoms (starting temperature 3200 to 3700 K) at 87 to 100 K/ps, with its pressure corrected to DFT's, to 45% of their starting temperature, and then to 300 K in a few ps. VASP, in r²SCAN at one k-point, without spin, then relaxed each glass's atoms and volume at 0 K. So fast a quench leaves more disorder than a real glass has, and the composition may really crystallise or unmix.", "cell": "Number 1 of 6. One cell's values scatter about the glass's.", "atoms_in_the_cell": {"Be": 23, "Cu": 12, "Ni": 10, "Ti": 14, "Zr": 41}, "structure": {"method": "A learned potential's quench, relaxed in r²SCAN by VASP.", "cubic_cell_side_angstrom": 11.791, "positions_angstrom": {"Be": [[9.95, 8.08, 8.83], [7.79, 8.04, 3.76], [11.47, 6.84, 9.49], [2.03, 2.43, 11.33], [7.97, 2.41, 9.18], [8.57, 3.6, 10.91], [0.99, 4.97, 6.08], [5.16, 11.77, 10.72], [5.43, 0.38, 1.14], [3.13, 0.08, 7.82], [4.55, 10.32, 0.43], [1.27, 5.85, 8.26], [9.03, 0.67, 3.53], [0.32, 2.88, 5.54], [9.54, 3.77, 8.87], [4.09, 0.97, 6.11], [6.35, 6.87, 2.86], [6.5, 2.39, 1.51], [4.22, 5.72, 4.96], [8.24, 5.77, 2.95], [10.63, 11.59, 5.07], [2.87, 1.11, 9.79], [7.46, 0.47, 1.98]], "Cu": [[11.69, 3.88, 7.87], [3.16, 4.9, 6.94], [10.72, 7.34, 11.55], [8.71, 0.36, 5.82], [7.12, 11.76, 4.06], [10.31, 2.03, 4.59], [0.68, 2.0, 9.67], [7.01, 10.53, 0.42], [6.41, 6.72, 10.46], [6.31, 3.46, 10.58], [8.82, 9.31, 10.31], [6.32, 0.75, 6.24]], "Ni": [[0.05, 2.43, 0.58], [3.26, 0.33, 0.08], [0.05, 7.0, 5.85], [4.88, 10.9, 4.91], [5.24, 6.28, 6.89], [4.15, 7.18, 3.28], [0.61, 6.37, 1.23], [10.32, 11.55, 9.56], [2.38, 10.01, 6.79], [4.63, 5.24, 11.14]], "Ti": [[7.71, 3.17, 3.69], [2.38, 2.02, 1.97], [0.79, 11.45, 8.39], [0.8, 8.54, 7.93], [9.32, 8.04, 5.66], [4.46, 2.42, 11.77], [9.34, 9.98, 3.49], [10.11, 1.83, 10.52], [7.36, 1.22, 11.26], [5.64, 7.9, 5.22], [0.89, 0.08, 11.69], [0.25, 3.62, 2.75], [3.3, 9.2, 4.28], [7.41, 9.97, 5.75]], "Zr": [[10.24, 4.64, 4.72], [2.49, 8.91, 1.35], [3.21, 4.13, 9.55], [6.99, 4.93, 0.82], [10.61, 1.54, 7.37], [5.87, 9.74, 2.73], [10.15, 10.11, 7.24], [1.56, 0.43, 5.41], [2.13, 2.43, 7.48], [7.34, 7.94, 7.87], [5.35, 1.54, 8.62], [8.21, 7.99, 1.02], [6.0, 9.3, 10.23], [11.46, 9.26, 1.54], [4.83, 7.38, 0.75], [0.0, 4.44, 10.53], [10.15, 5.93, 7.41], [1.89, 6.97, 10.82], [10.09, 5.17, 1.17], [7.38, 5.65, 5.3], [6.62, 4.76, 8.47], [2.66, 7.38, 6.27], [5.27, 3.51, 6.0], [10.41, 7.23, 3.36], [0.39, 9.41, 4.74], [2.97, 10.11, 9.96], [2.59, 4.7, 0.97], [7.86, 11.43, 8.68], [8.17, 2.91, 6.58], [4.92, 10.01, 7.3], [2.94, 11.36, 2.56], [8.87, 6.09, 10.19], [9.61, 11.26, 0.51], [4.15, 7.15, 8.92], [9.35, 2.35, 1.52], [5.1, 4.42, 2.92], [2.7, 3.37, 4.51], [11.68, 0.42, 2.79], [11.68, 9.49, 10.34], [5.05, 1.45, 3.61], [1.68, 6.42, 3.53]]}}, "density": {"method": "The volume that VASP's r²SCAN gave after the learned potential's quench.", "known_error": "Against 31 measured amorphous metals it was 3% high on average, and its root-mean-square error in a change was 9%.", "g_per_cm3": 6.04}, "resistivity": {"method": "Calculated by the Kubo–Greenwood formula, in r²SCAN without spin, by our plane-wave PAW DFT code, at 500 eV on a shifted 3×3×3 mesh. The formula's delta function is broadened to a half-width of 0.1 eV at 1/e of its height. The conductivity is averaged over the axes. The structure is VASP's relaxed one, with no thermal motion, so the temperature enters only by the Fermi function. Spin–orbit coupling, localisation beyond the cell, and a real sample's impurities, voids and surfaces are left out.", "known_error": "It narrowly missed our bar on 93 measured amorphous metals with under 40% of Mn, Fe and Co. It was about 10% low on average, and the root-mean-square error of the logarithm was 26% (32% among films), against 53% for one constant. By a split made afterwards, the 71 that are based on transition metals give 21% against 28%, with 83% of clearly different pairs in the right order, where our bar is 85%. All ten that measure over 300 µΩ cm came out at 0.4 to 0.7 of that. Only one of the 93 held nitrogen, and none was a boride or phosphide of an early transition metal.", "cautions": ["Some of these results are doubtful; see the notes after them."], "at_300_k_microohm_cm": 196.0, "at_other_broadenings_microohm_cm": {"0.05 eV": 206.0, "0.2 eV": 185.0, "0.4 eV": 169.0}, "notes_on_the_results": {"cautions": ["In this cell, the program found no broadening at which the conductivity is level at 300 K.", "Among the checked alloys that were calculated at 100 to 200 µΩ cm, one constant did as well as this method (22%), so a small difference from another such alloy may not be real."]}}, "density_of_states": {"method": "Our sums over the same levels, in r²SCAN without spin, by our plane-wave PAW DFT code, each broadened by exp(−x²/s²) with s = 0.15 eV, and counting both spins.", "known_error": "It wasn't checked against measurements. A measured Sommerfeld coefficient is larger than the bare one, by the electrons' coupling to vibrations and spins.", "at_the_fermi_level_per_ev_and_atom": 0.79}, "run_times": ["r²SCAN ground state and Kubo–Greenwood sums in our DFT code (100 atoms): 326 s on 16 vCPUs (AMD EPYC)."]}